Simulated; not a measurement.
{"material": "I4/m Zr₅Te₄(110) on I4/mcm Ta₂B(101)", "family": "joints between two conductors", "design": {"substrate": "Ta2B", "film": "Zr5Te4", "fit": 1}, "method": "One abrupt interface between two stoichiometric slabs in vacuum, at 0 K, with the film strained to the substrate. Indices are on the axes of each space group's standard setting. Each crystal was relaxed beforehand in r²SCAN+rVV10 in VASP. The learned potential PET-MAD ranked its faces and endings, and with D3 chose the arrangement, and but for magnetic metals and some other magnets set the film's thinning and inner displacements and each slab's far face, which DFT holds as they are. r²SCAN+rVV10 in our DFT code (PAW, 480 eV, dipole correction) relaxed up to 6 Å on each side of the interface, and the same atoms of each slab alone, for up to three pairs of endings. The values are those of the pair with the highest work of separation less the cost of its two cuts, which is the potential's less what the bare slabs gain in DFT.", "check_against_measurements": {"summary": "The works were compared with published values for 30 pairs. The 6 pairs of solid elements, whose values rest on estimated surface energies, were 0.27 J/m² off (root mean square), but the 24 of a metal on a carbide, nitride or boride, mostly measured as liquid drops and then raised by 28% (the median by which the solid metals' calculated surface energies exceed their liquids' measured surface tensions), were 1.3 J/m² too high on average, and their differences hardly beat predicting none (1.15 against 1.26 J/m²). The work functions of 41 faces, nearly all of elements, were 0.31 eV off, and 0.11 eV too low on average. Works between other compounds, and the distance, are unchecked. About a fifth of the library was added after this comparison: most of its magnets, ordered alloys and semimetals, every crystal of over 24 atoms, and those with Pr, Nd or a noble gas.", "properties": {"work of separation": {"bar": "missed, with an error in a change of 1.18 J/m², against a bar of 0.45 and 1.44 for predicting no change", "least_change_taken_as_resolved": "1.45 J/m²"}, "contact potential": {"bar": "missed, with an error in a change of 0.41 eV, against a bar of 0.30 and 0.82 for predicting no change", "least_change_taken_as_resolved": "0.45 eV"}}}, "warnings": ["Nothing tests how far the two crystals would react in time, or whether this interface could be grown. Other faces, endings or oxygen contents can give very different values."], "substrate": {"formula": "Ta2B", "space_group": "I4/mcm", "lattice_lengths_A": [5.768, 5.768, 4.861], "face": "(101)", "cells_in_the_ending": 1, "outer_planes_before_relaxing": "Ta, B at 0.3 Å, Ta at 0.6 Å, Ta at 1.9 Å", "on_the_relaxed_bare_face": "each element's outermost atom lies at a depth of 0.0 Å for Ta and 0.5 Å for B", "bare_work_function_eV": 3.64}, "film": {"formula": "Zr5Te4", "space_group": "I4/m", "lattice_lengths_A": [10.804, 10.804, 3.87], "face": "(110)", "cells_in_the_ending": 1, "outer_planes_before_relaxing": "ZrTe, Te at 0.8 Å, Zr at 2.1 Å, Zr at 2.5 Å", "on_the_relaxed_bare_face": "each element's outermost atom lies at a depth of 0.0 Å for Te and 0.3 Å for Zr", "note": "The lattice lengths are the unstrained crystal's, and the bare levels the strained film's.", "bare_work_function_eV": 3.58}, "fit": "3 cells of Zr₅Te₄(110) on 4 of Ta₂B(101), with [1-1-3] along [1-1-1], in 87.0 Å² and 138 atoms; the film is strained by −0.6% and −1.3% in the plane and +0.9% along its normal", "values": {"work_of_separation_J_per_m2": 2.53, "shortest_distance_across_A": 2.44, "contact_potential_eV": -0.06}, "standard_errors": {}, "definitions": {"work_of_separation_J_per_m2": "The energy to part the interface into two relaxed slabs, with the film still strained.", "shortest_distance_across_A": "The shortest distance between an atom of the substrate and one of the film.", "contact_potential_eV": "The film's work function less the substrate's, on the bare faces that join."}, "search": ["the learned potential PET-MAD, with D3's dispersion, relaxed 32 placings, and has a work of separation of 2.77 J/m² for this one", "Ta₂B ends, before relaxing and in one cell of its face, in Ta, B at 0.3 Å, Ta at 0.6 Å, Ta at 1.9 Å", "Zr₅Te₄ ends, before relaxing and in one cell of its face, in ZrTe, Te at 0.8 Å, Zr at 2.1 Å, Zr at 2.5 Å"], "other_endings": [], "bonding": "shortest distance across 2.44 Å (Zr–B, the film's atom first); contacts within 1.17 times their covalent radii and 0.7 Å of both atoms' shortest: Zr–B 2.3 per nm² at 2.44–2.55 Å, Te–Ta 9.2 per nm² at 2.63–3.17 Å, Zr–Ta 6.9 per nm² at 2.88–3.57 Å", "structure": {"cell_A": [[9.496, 0.0, 0.0], [2.488, 9.164, 0.0], [0.0, 0.0, 40.32]], "symbols": "Ta B Ta Ta B Ta Ta B Ta Ta B Ta Ta B Ta Ta B Ta Ta B Ta Ta B Ta Ta B Ta Ta B Ta Ta B Ta Ta B Ta Ta B Ta Ta B Ta Ta B Ta Ta B Ta Ta B Ta Ta B Ta Ta B Ta Ta B Ta Ta B Ta Ta B Ta Ta B Ta Ta B Ta Ta B Ta Ta B Ta Ta B Ta Ta B Ta Te Zr Te Zr Zr Zr Te Zr Te Te Zr Te Zr Zr Zr Te Zr Te Te Zr Te Zr Zr Zr Te Zr Te Te Zr Te Zr Zr Zr Te Zr Te Te Zr Te Zr Zr Zr Te Zr Te Te Zr Te Zr Zr Zr Te Zr Te", "substrate_atoms": 84, "positions_from_the_learned_potential_A": [[2.13, 3.99, 6.91], [1.95, 1.55, 7.36], [4.45, 2.13, 7.41], [3.27, 0.01, 8.66], [0.96, 0.76, 8.86], [2.05, 2.87, 9.33], [4.39, 2.1, 10.51], [5.49, 4.22, 10.96], [1.94, 0.3, 11.13], [1.98, 2.73, 12.39], [4.35, 3.33, 12.7], [4.32, 0.88, 13.01], [1.9, 0.29, 14.27], [3.19, 2.47, 14.43], [5.53, 2.98, 14.87], [4.16, 0.83, 16.01], [1.69, 1.34, 16.55], [3.06, 3.49, 16.71], [5.42, 2.87, 17.99], [0.67, 0.58, 18.07], [3.0, 1.07, 18.43], [3.37, 8.58, 6.91], [3.2, 6.14, 7.36], [5.7, 6.71, 7.41], [4.51, 4.6, 8.66], [2.21, 5.35, 8.86], [3.29, 7.45, 9.33], [5.63, 6.68, 10.51], [6.74, 8.8, 10.96], [3.18, 4.89, 11.13], [3.22, 7.31, 12.39], [5.6, 7.91, 12.7], [5.56, 5.46, 13.01], [3.16, 4.88, 14.26], [4.44, 7.05, 14.45], [6.78, 7.54, 14.89], [5.42, 5.43, 16.07], [2.97, 5.94, 16.59], [4.32, 8.07, 16.75], [6.71, 7.5, 18.04], [2.0, 5.19, 17.98], [4.31, 5.53, 18.55], [6.88, 3.99, 6.91], [6.7, 1.55, 7.36], [9.2, 2.13, 7.41], [8.02, 0.01, 8.66], [5.71, 0.76, 8.86], [6.79, 2.87, 9.33], [9.13, 2.1, 10.51], [10.24, 4.22, 10.96], [6.69, 0.3, 11.13], [6.73, 2.73, 12.39], [9.1, 3.33, 12.7], [9.06, 0.88, 13.01], [6.66, 0.28, 14.25], [7.94, 2.46, 14.45], [10.27, 2.97, 14.89], [8.89, 0.84, 16.07], [6.46, 1.32, 16.52], [7.82, 3.48, 16.72], [10.16, 2.94, 18.03], [5.43, 0.56, 17.95], [7.66, 1.1, 18.54], [8.12, 8.58, 6.91], [7.94, 6.14, 7.36], [10.44, 6.71, 7.41], [9.26, 4.6, 8.66], [6.95, 5.35, 8.86], [8.04, 7.45, 9.33], [10.38, 6.68, 10.51], [11.49, 8.8, 10.96], [7.93, 4.89, 11.13], [7.97, 7.31, 12.39], [10.35, 7.91, 12.7], [10.31, 5.46, 13.01], [7.91, 4.87, 14.28], [9.2, 7.05, 14.44], [11.52, 7.56, 14.9], [10.16, 5.43, 16.08], [7.75, 5.9, 16.61], [9.11, 8.08, 16.71], [11.51, 7.51, 18.18], [6.73, 5.13, 17.98], [9.11, 5.78, 18.57], [6.24, 3.56, 33.41], [1.94, 0.27, 33.08], [2.45, 3.08, 32.63], [4.51, 4.65, 31.3], [5.26, 7.64, 30.8], [3.52, 1.48, 30.4], [5.59, 3.05, 29.07], [6.06, 5.84, 28.33], [1.81, 2.6, 28.28], [5.05, 5.04, 25.7], [0.81, 1.8, 25.64], [3.65, 1.56, 24.97], [5.71, 3.14, 23.48], [6.44, 6.12, 23.15], [2.37, 3.19, 22.87], [4.43, 4.72, 21.28], [7.18, 4.21, 20.21], [3.26, 1.25, 21.05], [3.91, 6.61, 33.41], [9.1, 3.32, 33.08], [9.61, 6.13, 32.63], [2.18, 7.7, 31.3], [0.43, 1.53, 30.8], [10.68, 4.53, 30.4], [3.26, 6.1, 29.07], [3.72, 8.89, 28.33], [8.97, 5.65, 28.28], [2.72, 8.1, 25.7], [7.97, 4.85, 25.64], [10.75, 4.65, 25.02], [3.34, 6.19, 23.57], [4.12, 9.15, 23.19], [9.51, 6.04, 22.73], [11.55, 7.6, 21.28], [4.86, 7.61, 20.5], [10.17, 4.06, 20.66], [8.58, 0.5, 33.41], [6.76, 6.38, 33.08], [4.78, 0.02, 32.63], [6.85, 1.59, 31.3], [7.59, 4.59, 30.8], [8.34, 7.59, 30.4], [10.42, 9.16, 29.07], [8.39, 2.78, 28.33], [6.63, 8.7, 28.28], [7.39, 1.99, 25.7], [5.63, 7.91, 25.64], [8.49, 7.6, 25.03], [8.05, 0.02, 23.59], [8.78, 3.06, 23.15], [7.37, 9.06, 22.89], [6.91, 1.45, 21.3], [9.81, 1.18, 20.58], [7.75, 7.23, 20.68]], "relaxed_positions_A": [[2.13, 3.99, 6.91], [1.95, 1.55, 7.36], [4.45, 2.13, 7.41], [3.27, 0.01, 8.66], [0.96, 0.76, 8.86], [2.05, 2.87, 9.33], [4.39, 2.1, 10.51], [5.49, 4.22, 10.96], [1.94, 0.3, 11.13], [1.98, 2.73, 12.39], [4.35, 3.33, 12.7], [4.32, 0.88, 13.01], [1.9, 0.27, 14.26], [3.14, 2.43, 14.49], [5.51, 2.99, 14.87], [4.19, 0.84, 16.02], [1.73, 1.38, 16.52], [3.09, 3.53, 16.71], [5.45, 2.9, 17.93], [0.67, 0.59, 18.13], [3.04, 1.13, 18.44], [3.37, 8.58, 6.91], [3.2, 6.14, 7.36], [5.7, 6.71, 7.41], [4.51, 4.6, 8.66], [2.21, 5.35, 8.86], [3.29, 7.45, 9.33], [5.63, 6.68, 10.51], [6.74, 8.8, 10.96], [3.18, 4.89, 11.13], [3.22, 7.31, 12.39], [5.6, 7.91, 12.7], [5.56, 5.46, 13.01], [3.15, 4.86, 14.26], [4.39, 7.02, 14.51], [6.76, 7.56, 14.88], [5.46, 5.45, 16.06], [3.01, 5.96, 16.54], [4.33, 8.11, 16.78], [6.73, 7.51, 18.01], [2.0, 5.2, 17.97], [4.32, 5.51, 18.55], [6.88, 3.99, 6.91], [6.7, 1.55, 7.36], [9.2, 2.13, 7.41], [8.02, 0.01, 8.66], [5.71, 0.76, 8.86], [6.79, 2.87, 9.33], [9.13, 2.1, 10.51], [10.24, 4.22, 10.96], [6.69, 0.3, 11.13], [6.73, 2.73, 12.39], [9.1, 3.33, 12.7], [9.06, 0.88, 13.01], [6.66, 0.27, 14.24], [7.89, 2.42, 14.51], [10.25, 2.98, 14.88], [8.95, 0.85, 16.08], [6.5, 1.35, 16.47], [7.85, 3.53, 16.73], [10.18, 2.94, 18.02], [5.45, 0.58, 17.93], [7.67, 1.13, 18.53], [8.12, 8.58, 6.91], [7.94, 6.14, 7.36], [10.44, 6.71, 7.41], [9.26, 4.6, 8.66], [6.95, 5.35, 8.86], [8.04, 7.45, 9.33], [10.38, 6.68, 10.51], [11.49, 8.8, 10.96], [7.93, 4.89, 11.13], [7.97, 7.31, 12.39], [10.35, 7.91, 12.7], [10.31, 5.46, 13.01], [7.91, 4.86, 14.26], [9.15, 7.01, 14.5], [11.5, 7.57, 14.88], [10.2, 5.44, 16.06], [7.78, 5.93, 16.56], [9.13, 8.12, 16.72], [11.53, 7.52, 18.16], [6.73, 5.14, 17.99], [9.13, 5.83, 18.57], [6.25, 3.57, 33.45], [1.95, 0.29, 33.11], [2.46, 3.1, 32.67], [4.52, 4.67, 31.34], [5.27, 7.66, 30.84], [3.53, 1.5, 30.44], [5.6, 3.07, 29.1], [6.07, 5.86, 28.37], [1.82, 2.61, 28.32], [5.07, 5.06, 25.73], [0.82, 1.82, 25.68], [3.66, 1.58, 25.02], [5.71, 3.14, 23.49], [6.46, 6.13, 23.17], [2.43, 3.21, 22.9], [4.49, 4.75, 21.31], [7.19, 4.22, 20.2], [3.27, 1.25, 21.06], [3.92, 6.63, 33.45], [9.11, 3.34, 33.11], [9.62, 6.15, 32.67], [2.19, 7.72, 31.34], [0.44, 1.55, 30.84], [10.69, 4.55, 30.44], [3.27, 6.12, 29.1], [3.73, 8.91, 28.37], [8.98, 5.67, 28.32], [2.73, 8.12, 25.73], [7.98, 4.87, 25.68], [10.76, 4.66, 25.04], [3.35, 6.21, 23.57], [4.15, 9.18, 23.22], [9.56, 6.09, 22.75], [11.58, 7.65, 21.33], [4.82, 7.67, 20.38], [10.14, 4.07, 20.68], [8.59, 0.52, 33.45], [6.78, 6.4, 33.11], [4.79, 0.04, 32.67], [6.86, 1.61, 31.34], [7.6, 4.61, 30.84], [8.35, 7.6, 30.44], [10.43, 9.18, 29.1], [8.41, 2.8, 28.37], [6.64, 8.72, 28.32], [7.4, 2.01, 25.73], [5.64, 7.93, 25.68], [8.51, 7.62, 25.05], [8.07, 0.05, 23.6], [8.79, 3.09, 23.16], [7.4, 9.13, 22.92], [6.94, 1.51, 21.31], [9.83, 1.21, 20.59], [7.72, 7.21, 20.69]], "largest_force_eV_per_A": 0.071}, "run_times": ["structure search with the learned potential PET-MAD and D3 (138 atoms): 205 s on 16 vCPUs (AMD EPYC).", "r²SCAN+rVV10 relaxation of a slab in our DFT code, 3 runs (54 to 138 atoms): 104 to 470 s each on 16 vCPUs (Intel Xeon).", "r²SCAN+rVV10 single point of a slab in our DFT code, 3 runs (54 to 138 atoms): 50 to 416 s each on 16 vCPUs (AMD EPYC, Intel Xeon)."]}